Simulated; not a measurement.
{"formula": "La2Pt4Sn3Sb", "space_group": "P-4m2", "property": "plasma frequency and Fermi velocity", "method": {"name": "r²SCAN", "program": "The DFT code and BoltzTraP2 26.3.1", "known_error": "In our tests on 28 metals, its plasma frequencies missed the measured ones by 13% in the median and were mostly too high, most of all in the magnets Fe and FeSn, at 1.7 and 2.6 times the measured."}, "notes": ["BoltzTraP2 interpolated the bands from 594 irreducible k-points. The sums over the Fermi surface are at 300 K, without spin–orbit coupling. The plasma frequency is Drude's, unscreened. All electrons are taken to have one mean free path λ, which isn't calculated. Correlations that make electrons heavier are left out."], "values": {"plasma_frequency_eV": 4.27, "rms_fermi_velocity_1e5_m_per_s": 5.63, "resistivity_times_mean_free_path_1e-16_ohm_m2": 16.0, "lowest_plasma_frequency_eV": 3.02, "highest_plasma_frequency_eV": 4.77, "resistivity_times_mean_free_path_along_best_axis_1e-16_ohm_m2": 13.2, "resistivity_times_mean_free_path_along_worst_axis_1e-16_ohm_m2": 27.8}, "structure": {"cell": {"a": 4.686, "c": 10.424}, "sites": [["La", "2g", 0, 0.5, 0.2405], ["Pt", "1a", 0, 0, 0], ["Pt", "1b", 0.5, 0.5, 0], ["Pt", "2g", 0, 0.5, 0.6236], ["Sn", "1c", 0.5, 0.5, 0.5], ["Sn", "2g", 0, 0.5, 0.8749], ["Sb", "1d", 0, 0, 0.5]], "relaxed_in": "r²SCAN", "starting_structure": "a calculated one from the Alexandria database"}, "ground_state": {"method": "r²SCAN", "program": "dft", "energy_above_hull_meV_per_atom": 57, "magnetic_order": "none"}, "notes_on_the_results": {"notes": ["The plasma frequency is 4.77 eV in the ab plane and 3.02 along c, with a root mean square of 4.27. On their own k-mesh, these sums have 0.50 states per eV and atom at the Fermi level.", "The resistivity times λ is 13.2 × 10⁻¹⁶ Ω m² in the ab plane and 27.8 along c, with a harmonic mean of 16.0."]}, "run_times": {"this_property": ["r²SCAN single point with band energies (10 atoms, 196 k-points, bands at 40 k-points): 42 s on 4 vCPUs (Intel Xeon).", "r²SCAN single point with band energies, 6 runs (10 atoms, 196 k-points): from 13 s (bands at 105 k-points) to 40 s (bands at 320 k-points) on 16 vCPUs, summing to 2.9 min.", "BoltzTraP2, band interpolation and Boltzmann transport, 4 runs (10 atoms, 6 bands): from 5 s (40 irreducible k-points) to 8 s (594 irreducible k-points) on 4 vCPUs (AMD EPYC), summing to 23 s.", "Together these used 51 vCPU-minutes."]}}